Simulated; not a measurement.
{"formula": "YCo(CN)6", "space_group": "P6_3/mmc", "property": "phonon spectrum", "method": {"name": "harmonic phonons by finite displacements in r²SCAN", "program": "The DFT code for the forces and phonopy 4.13 for the interpolation, with our own scripts for the force constants and sums", "known_error": "In our tests of r²SCAN on insulators without moments, the highest optical frequency at Γ, without any longitudinal shift, was typically 1.3% from the measured one (91 crystals) and the entropy at 298 K 1.2% (62), with nine in ten within about 6 and 4%, but one soft polar mode was 30% too low."}, "notes": ["The force constants are from frozen waves at 4 distinct wavevectors, on a superlattice that is at least 14 Å across.", "The LO–TO splitting is from Born charges and ε∞ found by perturbation theory with r²SCAN.", "The sums over the modes are given whether or not the crystal survives to each temperature, and leave out anharmonicity and thermal expansion.", "An instability between the calculated wavevectors could be missed, as could a weak one to a uniform strain.", "The Debye temperature is that of a Debye spectrum with the same mean frequency, and can lie far from the usual one, which rests on the sound waves.", "The dispersion's lines are in the reciprocal axes of the conventional cell, and run from Γ up to the wave that doubles the primitive cell. A point with * is interpolated, which is least sure for the lowest branches, and can make a real mode imaginary. At ζ = 0 the longitudinal modes have their shift for that direction.", "The remaining notes are on the crystal's structure and ground state.", "The gap in r²SCAN is typically 20 to 30% too narrow, by our tests.", "r²SCAN puts the magnetic metals Cr, Fe and Co too low in energy beside many of their compounds, so this crystal's energy above the hull may be too high."], "structure": {"cell": {"a": 7.413, "c": 13.001}, "sites": [["Y", "2c", "1/3", "2/3", 0.25], ["Co", "2a", 0, 0, 0], ["C", "12k", 0.1183, 0.2366, 0.0833], ["N", "12k", 0.191, 0.382, 0.136]], "relaxed_in": "r²SCAN", "starting_structure": "a calculated one from the Materials Cloud three-dimensional crystals database, as copied in the data set Massive Atomic Diversity"}, "values": {"has_imaginary_modes": false, "highest_frequency_cm-1": 2265, "optical_frequencies_at_gamma_cm-1": [34, 51, 54, 54, 86, 86, 96, 104, 108, 108, 136, 136, 139, 156, 156, 171, 175, 175, 182, 182, 194, 194, 194, 198, 198, 200, 200, 228, 229, 229, 230, 234, 244, 351, 352, 352, 352, 361, 361, 466, 466, 466, 467, 470, 470, 477, 477, 483, 486, 486, 502, 507, 507, 509, 511, 511, 512, 512, 514, 519, 519, 528, 529, 602, 602, 603, 604, 604, 606, 2210, 2210, 2212, 2213, 2213, 2218, 2218, 2221, 2221, 2233, 2264, 2265], "frequencies_at_zone_boundary_cm-1": {"M": [37, 47, 52, 71, 81, 85, 97, 100, 103, 106, 114, 116, 118, 124, 128, 135, 138, 139, 149, 150, 151, 163, 168, 174, 182, 188, 192, 195, 196, 210, 212, 223, 232, 247, 248, 259, 352, 357, 357, 359, 363, 368, 465, 467, 468, 469, 469, 471, 479, 479, 483, 483, 487, 500, 506, 506, 510, 510, 511, 511, 512, 514, 517, 518, 526, 528, 601, 602, 605, 606, 606, 607, 2210, 2211, 2213, 2213, 2213, 2218, 2221, 2221, 2233, 2241, 2264, 2264], "A": [43, 43, 59, 59, 59, 59, 77, 77, 77, 77, 85, 85, 100, 100, 149, 149, 149, 149, 186, 186, 186, 186, 187, 187, 187, 187, 195, 195, 218, 218, 218, 218, 226, 226, 253, 253, 351, 351, 357, 357, 357, 357, 466, 466, 468, 468, 468, 468, 480, 480, 480, 480, 504, 504, 511, 511, 511, 511, 512, 512, 514, 514, 514, 514, 528, 528, 603, 603, 603, 603, 604, 604, 2212, 2212, 2212, 2212, 2220, 2220, 2220, 2220, 2233, 2233, 2264, 2264], "L": [64, 64, 68, 68, 86, 86, 102, 102, 106, 106, 113, 113, 119, 119, 125, 125, 127, 127, 148, 148, 148, 148, 174, 174, 188, 188, 188, 188, 213, 213, 226, 226, 234, 234, 250, 250, 355, 355, 360, 360, 364, 364, 467, 467, 468, 468, 469, 469, 481, 481, 483, 483, 490, 490, 510, 510, 510, 510, 512, 512, 513, 513, 517, 517, 524, 524, 604, 604, 604, 604, 607, 607, 2212, 2212, 2212, 2212, 2216, 2216, 2220, 2220, 2237, 2237, 2264, 2264]}, "dispersion_cm-1": {"(ζ, 0, 0)": {"ζ = 0": [0, 0, 0, 34, 51, 54, 54, 86, 86, 96, 104, 108, 108, 136, 136, 139, 156, 156, 171, 175, 175, 182, 182, 194, 194, 194, 198, 200, 200, 206, 228, 229, 230, 234, 244, 245, 351, 352, 352, 352, 361, 361, 466, 466, 466, 467, 470, 470, 477, 477, 483, 486, 502, 504, 507, 507, 509, 511, 511, 512, 512, 514, 519, 519, 528, 529, 602, 602, 603, 604, 605, 606, 2210, 2210, 2212, 2213, 2218, 2218, 2221, 2221, 2231, 2233, 2264, 2265], "ζ = 1/4*": [29, 46, 57, 65, 67, 73, 76, 87, 88, 100, 104, 104, 119, 124, 128, 141, 143, 150, 153, 158, 171, 176, 181, 186, 188, 188, 189, 197, 202, 213, 218, 221, 239, 240, 244, 250, 352, 354, 355, 356, 362, 365, 466, 467, 467, 468, 469, 471, 478, 479, 481, 485, 492, 501, 507, 509, 510, 511, 512, 512, 513, 514, 518, 519, 527, 527, 602, 602, 604, 605, 606, 606, 2211, 2211, 2212, 2213, 2216, 2218, 2219, 2221, 2232, 2238, 2264, 2265], "ζ = 1/2": [37, 47, 52, 71, 81, 85, 97, 100, 103, 106, 114, 116, 118, 124, 128, 135, 138, 139, 149, 150, 151, 163, 168, 174, 182, 188, 192, 195, 196, 210, 212, 223, 232, 247, 248, 259, 352, 357, 357, 359, 363, 368, 465, 467, 468, 469, 469, 471, 479, 479, 483, 483, 487, 500, 506, 506, 510, 510, 511, 511, 512, 514, 517, 518, 526, 528, 601, 602, 605, 606, 606, 607, 2210, 2211, 2213, 2213, 2213, 2218, 2221, 2221, 2233, 2241, 2264, 2264]}, "(ζ, ζ, 0)": {"ζ = 0": [0, 0, 0, 34, 51, 54, 54, 86, 86, 96, 104, 108, 108, 136, 136, 139, 156, 156, 171, 175, 175, 182, 182, 194, 194, 194, 198, 200, 200, 206, 228, 229, 230, 234, 244, 245, 351, 352, 352, 352, 361, 361, 466, 466, 466, 467, 470, 470, 477, 477, 483, 486, 502, 504, 507, 507, 509, 511, 511, 512, 512, 514, 519, 519, 528, 529, 602, 602, 603, 604, 605, 606, 2210, 2210, 2212, 2213, 2218, 2218, 2221, 2221, 2231, 2233, 2264, 2265], "ζ = 1/3*": [57, 78, 78, 81, 81, 81, 89, 89, 109, 117, 118, 118, 118, 118, 120, 128, 141, 141, 143, 143, 148, 148, 149, 182, 182, 188, 189, 196, 207, 207, 214, 230, 230, 246, 251, 251, 355, 357, 357, 359, 366, 366, 466, 466, 468, 469, 470, 470, 479, 481, 481, 488, 489, 489, 506, 509, 509, 510, 512, 512, 512, 512, 513, 524, 525, 525, 601, 604, 604, 605, 607, 607, 2210, 2212, 2212, 2214, 2217, 2217, 2220, 2220, 2238, 2238, 2264, 2264], "ζ = 1/2": [37, 47, 52, 71, 81, 85, 97, 100, 103, 106, 114, 116, 118, 124, 128, 135, 138, 139, 149, 150, 151, 163, 168, 174, 182, 188, 192, 195, 196, 210, 212, 223, 232, 247, 248, 259, 352, 357, 357, 359, 363, 368, 465, 467, 468, 469, 469, 471, 479, 479, 483, 483, 487, 500, 506, 506, 510, 510, 511, 511, 512, 514, 517, 518, 526, 528, 601, 602, 605, 606, 606, 607, 2210, 2211, 2213, 2213, 2213, 2218, 2221, 2221, 2233, 2241, 2264, 2264]}, "(0, 0, ζ)": {"ζ = 0": [0, 0, 0, 34, 51, 54, 54, 86, 86, 96, 104, 108, 108, 136, 136, 139, 156, 156, 171, 175, 175, 182, 182, 194, 194, 198, 198, 200, 200, 201, 228, 229, 229, 234, 244, 256, 351, 352, 352, 352, 361, 361, 466, 466, 466, 467, 470, 470, 477, 477, 486, 486, 502, 506, 507, 507, 509, 511, 511, 512, 512, 514, 519, 519, 528, 529, 602, 602, 603, 604, 604, 606, 2210, 2210, 2213, 2213, 2218, 2218, 2221, 2221, 2232, 2233, 2264, 2265], "ζ = 1/4*": [32, 32, 37, 44, 49, 61, 61, 78, 78, 97, 97, 97, 103, 120, 142, 142, 154, 154, 179, 179, 183, 183, 183, 190, 190, 195, 195, 201, 207, 207, 226, 226, 226, 230, 248, 255, 351, 352, 354, 354, 360, 360, 466, 467, 467, 467, 469, 469, 478, 478, 484, 484, 502, 506, 509, 509, 510, 511, 511, 512, 512, 514, 518, 518, 528, 528, 602, 602, 604, 604, 604, 606, 2211, 2211, 2213, 2213, 2219, 2219, 2221, 2221, 2232, 2233, 2264, 2265], "ζ = 1/2": [43, 43, 59, 59, 59, 59, 77, 77, 77, 77, 85, 85, 100, 100, 149, 149, 149, 149, 186, 186, 186, 186, 187, 187, 187, 187, 195, 195, 218, 218, 218, 218, 226, 226, 253, 253, 351, 351, 357, 357, 357, 357, 466, 466, 468, 468, 468, 468, 480, 480, 480, 480, 504, 504, 511, 511, 511, 511, 512, 512, 514, 514, 514, 514, 528, 528, 603, 603, 603, 603, 604, 604, 2212, 2212, 2212, 2212, 2220, 2220, 2220, 2220, 2233, 2233, 2264, 2264]}}, "density_of_states": {"bin_width_cm-1": 200, "percent_of_modes": [33, 17, 29, 7, 0, 0, 0, 0, 0, 0, 0, 14]}, "mean_frequency_cm-1": 592, "mean_frequency_by_element_cm-1": {"Y": 191, "Co": 357, "C": 746, "N": 544}, "debye_temperature_of_the_mean_frequency_K": 1136, "widest_gap_cm-1": 1603, "branch_groups": [{"branches": 36, "range_cm-1": [0, 259], "kinetic_energy_percent": {"N": 58, "C": 17, "Y": 16}}, {"branches": 6, "range_cm-1": [351, 368], "kinetic_energy_percent": {"C": 67, "N": 33}}, {"branches": 24, "range_cm-1": [465, 529], "kinetic_energy_percent": {"C": 69, "N": 29}}, {"branches": 6, "range_cm-1": [601, 607], "kinetic_energy_percent": {"C": 44, "Co": 42, "N": 14}}, {"branches": 8, "range_cm-1": [2210, 2221], "kinetic_energy_percent": {"C": 56, "N": 44}}, {"branches": 2, "range_cm-1": [2231, 2241], "kinetic_energy_percent": {"C": 55, "N": 45}}, {"branches": 2, "range_cm-1": [2264, 2265], "kinetic_energy_percent": {"C": 56, "N": 44}}], "zero_point_energy_meV_per_atom": 110.1, "vibrational_free_energy_meV_per_atom": {"50 K": 110, "100 K": 108, "200 K": 98, "298 K": 81, "600 K": -2, "1000 K": -162}, "vibrational_entropy_J_per_K_mol_atoms": {"50 K": 1.8, "100 K": 5.7, "200 K": 13.2, "298 K": 19.4, "600 K": 32.7, "1000 K": 43.7}, "isochoric_heat_capacity_J_per_K_mol_atoms": {"50 K": 3.6, "100 K": 7.9, "200 K": 13.8, "298 K": 17.0, "600 K": 20.6, "1000 K": 22.5}, "isochoric_specific_heat_at_298_K_J_per_g_K": 0.784, "mean_on_site_force_constant_N_per_m": {"Y": 247, "Co": 616, "C": 761, "N": 671}, "rms_displacement_along_one_axis_at_298_K_Å": {"Y": 0.087, "Co": 0.088, "C": 0.124, "N": 0.166}, "rms_displacement_along_one_axis_at_0_K_Å": {"Y": 0.037, "Co": 0.039, "C": 0.066, "N": 0.081}, "rms_displacement_by_axis_at_298_K_Å": {"Y": {"c": 0.085, "perpendicular to c": 0.088}, "Co": {"c": 0.081, "perpendicular to c": 0.09}, "C": {"c": 0.113, "perpendicular to c": 0.129}, "N": {"c": 0.145, "perpendicular to c": 0.176}}}, "ground_state": {"method": "r²SCAN", "program": "dft", "energy_above_hull_meV_per_atom": 235, "magnetic_order": "none"}, "notes_on_the_results": {"notes": ["The optical frequencies at Γ are without the shift of the longitudinal modes, which takes none above the highest.", "The zone's boundary is listed only where a wave doubles the cell. The softest mode there has 29% of its kinetic energy on N, 27% on Y, 23% on C and 20% on Co, and moves the atoms mostly perpendicular to c. N moves furthest."]}, "run_times": {"this_property": ["r²SCAN single point (28 atoms, 24 k-points): 24 s on 4 vCPUs (AMD EPYC).", "r²SCAN single point, 42 runs: from 12 s (28 atoms, 24 k-points) to 40 s (56 atoms, 12 k-points) on 16 vCPUs (AMD EPYC), summing to 15 min.", "r²SCAN DFPT permittivity and Born charges with their ground state (28 atoms, 18 k-points, further k-points of its own for the field's response): 19 s on 16 vCPUs (AMD EPYC).", "phonopy, phonon spectrum and thermal properties from given force constants (28 atoms): 8 s on 4 vCPUs (Intel Xeon).", "phonopy, phonon density of states from given force constants (28 atoms): 2 s on 4 vCPUs (Intel Xeon).", "phonopy, phonon dispersion from given force constants (28 atoms): 2 s on 4 vCPUs (Intel Xeon).", "Together these used 4.0 vCPU-hours."]}}